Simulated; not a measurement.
{"series": "N in place of C at the dislocations of 3C-SiC", "what_changes": "the dislocation", "about": "These values are gathered from the members' own records, and the series may have further members that aren't given here. A pair of members is compared in the methods that have both. The methods disagree on it if two put it in opposite orders, each by more than any stated margin, and it's otherwise too close to tell if one is within that margin. Signs are counted likewise. A percentage is null where the mean size is within the margin. Agreement between methods doesn't show that they're right.", "quantities": [{"quantity": "the binding energy at the best place found, with the Fermi level at mid-gap unless a note says otherwise, in eV (positive for attraction)", "methods_and_checks": ["Plane-wave PAW DFT, on periodic arrays of dislocations 1 to 4 nm apart. r²SCAN relaxed the structures, and the other methods are single points. This kind of calculation missed its small check against measurements. In Si, r²SCAN binds neutral O 44% and neutral B 90% more strongly than measured, and neutral Au 53% more weakly, though measurements average over sites. A weaker check of sites, mostly against images of nitride alloys, passed with 9 of 10: in eight cases in GaN, AlN and diamond (four from one experiment) r²SCAN puts the solute on the observed side of the core, as its size alone would, and in GaN it picks the dislocation that gathers more Al, but not the one that gathers more Mg. Binding energies in other hosts, and the charge levels, are unchecked."], "members": [{"member": "90° Shockley partial (C core; double period)", "note": "Its charge is +1 at the core and +1 in the perfect crystal.", "r²SCAN": 0.46, "HSE06": 0.48, "dielectric-dependent r²SCAN hybrid": 0.48}, {"member": "90° Shockley partial (Si core; double period)", "note": "Its charge is +1 at the core and +1 in the perfect crystal.", "r²SCAN": 0.36, "HSE06": 0.37, "dielectric-dependent r²SCAN hybrid": 0.38}, {"member": "30° Shockley partial (C core)", "note": "Its charge is 0 at the core and +1 in the perfect crystal.", "r²SCAN": 1.23, "HSE06": 0.82, "dielectric-dependent r²SCAN hybrid": 1.21}, {"member": "30° Shockley partial (Si core)", "note": "Its charge is +1 at the core and +1 in the perfect crystal.", "r²SCAN": 0.28, "HSE06": 0.28, "dielectric-dependent r²SCAN hybrid": 0.29}, {"member": "Lomer edge dislocation (C core)", "note": "Its charge is +1 at the core and +1 in the perfect crystal. Its record lists doubts.", "r²SCAN": 0.95, "HSE06": 0.98, "dielectric-dependent r²SCAN hybrid": 0.98}, {"member": "Lomer edge dislocation (Si core)", "note": "Its charge is +1 at the core and +1 in the perfect crystal. Its record lists doubts.", "r²SCAN": 0.62, "HSE06": 0.62, "dielectric-dependent r²SCAN hybrid": 0.65}, {"member": "perfect screw dislocation (glide set)", "note": "Its charge is +1 at the core and +1 in the perfect crystal. Its record lists doubts.", "r²SCAN": 0.36, "HSE06": 0.35, "dielectric-dependent r²SCAN hybrid": 0.36}], "agreement": {"margin": 0.03, "all methods": {"on_each_member's_sign": {"agree": 7, "disagree": 0}, "on_each_pair's_order": {"agree": 19, "disagree": 1, "too_close_to_tell": 1}}, "HSE06 against r²SCAN": {"on_each_member's_sign": {"agree": 7, "disagree": 0}, "on_each_pair's_order": {"agree": 19, "disagree": 1, "too_close_to_tell": 1}, "mean_difference": -0.0514, "mean_absolute_difference_as_percent_of_the_mean_size": 11.3, "mean_absolute_difference_in_changes_between_members_as_percent_of_their_mean_size": 32.4}, "dielectric-dependent r²SCAN hybrid against r²SCAN": {"on_each_member's_sign": {"agree": 7, "disagree": 0}, "on_each_pair's_order": {"agree": 20, "disagree": 0, "too_close_to_tell": 1}, "mean_difference": 0.0129, "mean_absolute_difference_as_percent_of_the_mean_size": 3.1, "mean_absolute_difference_in_changes_between_members_as_percent_of_their_mean_size": 5.1}}}]}